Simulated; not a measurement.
{"formula": "BaMgCdBi2", "space_group": "P3m1", "property": "electric field gradients and quadrupole couplings", "method": {"name": "r²SCAN+rVV10", "program": "dft", "known_error": "In our tests on 74 crystals, 83 quadrupole couplings of various elements lay typically 10% from the measured ones, and within 25% four times in five, though small ones can be far off."}, "notes": ["The gradients are for atoms at rest. Vzz is the tensor's principal value of largest size. A coupling is the size of eQVzz/h, for the isotope's tabulated quadrupole moment Q (Stone, IAEA, INDC(NDS)-0833, 2021, and for Bi arXiv:2503.19488). A site's number counts its element's sites in the structure's order. The gradients are calculated with harder PAW data than usual, which can change the gradients at elements other than Bi by about a tenth.", "Spin–orbit coupling is left out, which can move the gradients at and beside Bi. In our tests it moved some heavy elements' by next to nothing, and Bi's in Bi₂Se₃ by over half.", "The remaining notes are on the crystal's structure and ground state.", "Without spin–orbit coupling, the gap in r²SCAN+rVV10 of a compound of Pb, Bi or Po can be far wider than the real one, as it is in PbTe and Bi₂Te₃.", "With spin–orbit coupling a gap in r²SCAN+rVV10 is usually too narrow, so it needn't be nearer the real one than the gap without."], "structure": {"cell": {"a": 4.873, "c": 8.225}, "sites": [["Ba", "1a", 0, 0, 0], ["Mg", "1b", "1/3", "2/3", 0.3793], ["Cd", "1c", "2/3", "1/3", 0.6262], ["Bi", "1b", "1/3", "2/3", 0.7408], ["Bi", "1c", "2/3", "1/3", 0.2625]], "relaxed_in": "r²SCAN+rVV10", "starting_structure": "a calculated one from the Open Quantum Materials Database"}, "values": {"sites": {"Ba": {"Vzz_1e21_V_per_m2": -1.15, "asymmetry": 0.0, "isotope": "137Ba", "quadrupole_coupling_size_MHz": 6.55, "highest_NQR_line_MHz": 3.27}, "Mg": {"Vzz_1e21_V_per_m2": -0.13, "asymmetry": 0.0, "isotope": "25Mg", "quadrupole_coupling_size_MHz": 0.624, "highest_NQR_line_MHz": 0.187}, "Cd": {"Vzz_1e21_V_per_m2": -0.38, "asymmetry": 0.0}, "Bi1": {"Vzz_1e21_V_per_m2": -22.9, "asymmetry": 0.0, "Vzz_axis": "along c (towards a neighbouring Mg)", "isotope": "209Bi", "quadrupole_coupling_size_MHz": 233, "highest_NQR_line_MHz": 38.9}, "Bi2": {"Vzz_1e21_V_per_m2": 17.4, "asymmetry": 0.0, "Vzz_axis": "along c (towards a neighbouring Cd)", "isotope": "209Bi", "quadrupole_coupling_size_MHz": 177, "highest_NQR_line_MHz": 29.6}}}, "ground_state": {"method": "r²SCAN+rVV10", "program": "dft", "energy_above_hull_meV_per_atom": 0, "magnetic_order": "none"}, "notes_on_the_results": {"notes": ["By Löwdin's projections, Bi1's p orbital along the axis of Vzz holds 1.52 electrons, and the two across it 1.43 each on average; Bi2's p orbital along the axis of Vzz holds 1.47 electrons, and the two across it 1.52 each on average. These counts move charge from anions to cations, so they compare only between sites with like neighbours, and to about 0.03 electron. In our tests an imbalance of under 0.2 electron followed the gradient poorly."]}, "run_times": {"this_property": ["r²SCAN+rVV10 single point with electric field gradients (5 atoms, 288 k-points, 800 eV cutoff): 57 s on 4 vCPUs (Intel Xeon).", "r²SCAN+rVV10 single point (5 atoms, 288 k-points): 24 s on 4 vCPUs (Intel Xeon).", "Together these used 5.4 vCPU-minutes."]}}